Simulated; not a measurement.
{"formula": "BaBi6O4(PO4)4", "space_group": "P-1", "property": "electric field gradients and quadrupole couplings", "method": {"name": "r²SCAN", "program": "dft", "known_error": "In our tests on 74 crystals, 83 quadrupole couplings of various elements lay typically 10% from the measured ones, and within 25% four times in five, though small ones can be far off."}, "notes": ["The gradients are for atoms at rest. Vzz is the tensor's principal value of largest size. A coupling is the size of eQVzz/h, for the isotope's tabulated quadrupole moment Q (Stone, IAEA, INDC(NDS)-0833, 2021, and for Bi arXiv:2503.19488). A site's number counts its element's sites in the structure's order. The gradients are calculated with harder PAW data than usual, which can change the gradients at elements other than Bi by about a tenth.", "Spin–orbit coupling is left out, which can move the gradients at and beside Bi. In our tests it moved some heavy elements' by next to nothing, and Bi's in Bi₂Se₃ by over half.", "The remaining notes are on the crystal's structure and ground state.", "With spin–orbit coupling a gap in r²SCAN is usually too narrow, so it needn't be nearer the real one than the gap without."], "caution": "Some of these results are doubtful; see the notes after them.", "structure": {"cell": {"a": 7.075, "b": 7.676, "c": 9.205, "alpha": 107.59, "beta": 92.55, "gamma": 111.82}, "sites": [["Ba", "1a", 0, 0, 0], ["Bi", "2i", 0.2011, 0.6923, 0.6705], ["Bi", "2i", 0.3268, 0.1181, 0.5082], ["Bi", "2i", 0.4378, 0.7902, 0.0833], ["P", "2i", 0.0441, 0.2714, 0.7541], ["P", "2i", 0.3533, 0.408, 0.2632], ["O", "2i", 0.041, 0.7796, 0.4182], ["O", "2i", 0.1332, 0.8209, 0.1644], ["O", "2i", 0.1386, 0.2836, 0.2879], ["O", "2i", 0.1507, 0.5006, 0.8328], ["O", "2i", 0.1985, 0.1718, 0.7582], ["O", "2i", 0.3304, 0.902, 0.8994], ["O", "2i", 0.3634, 0.3384, 0.0897], ["O", "2i", 0.3925, 0.6314, 0.3204], ["O", "2i", 0.4411, 0.9676, 0.6326], ["O", "2i", 0.4828, 0.6243, 0.6434]], "relaxed_in": "r²SCAN", "starting_structure": "a measured one from the Crystallography Open Database"}, "values": {"sites": {"Ba": {"Vzz_1e21_V_per_m2": -5.18, "asymmetry": 0.92, "isotope": "137Ba", "quadrupole_coupling_size_MHz": 29.6, "highest_NQR_line_MHz": 16.8}, "Bi1": {"Vzz_1e21_V_per_m2": -57.0, "asymmetry": 0.44, "Vzz_axis": "at 15° to its shortest bond (to O)", "isotope": "209Bi", "quadrupole_coupling_size_MHz": 582, "highest_NQR_line_MHz": 95.4}, "Bi2": {"Vzz_1e21_V_per_m2": -49.7, "asymmetry": 0.12, "Vzz_axis": "at 16° to its shortest bond (to O)", "isotope": "209Bi", "quadrupole_coupling_size_MHz": 508, "highest_NQR_line_MHz": 84.5}, "Bi3": {"Vzz_1e21_V_per_m2": -30.4, "asymmetry": 0.18, "Vzz_axis": "at 23° to its shortest bond (to O)", "isotope": "209Bi", "quadrupole_coupling_size_MHz": 310, "highest_NQR_line_MHz": 51.5}, "P1": {"Vzz_1e21_V_per_m2": -0.44, "asymmetry": 0.06}, "P2": {"Vzz_1e21_V_per_m2": 1.16, "asymmetry": 0.29}, "O1": {"Vzz_1e21_V_per_m2": 7.59, "asymmetry": 0.57, "isotope": "17O", "quadrupole_coupling_size_MHz": 4.7, "highest_NQR_line_MHz": 1.33}, "O2": {"Vzz_1e21_V_per_m2": 9.26, "asymmetry": 0.08, "isotope": "17O", "quadrupole_coupling_size_MHz": 5.73, "highest_NQR_line_MHz": 1.72}, "O3": {"Vzz_1e21_V_per_m2": 8.5, "asymmetry": 0.14, "isotope": "17O", "quadrupole_coupling_size_MHz": 5.26, "highest_NQR_line_MHz": 1.57}, "O4": {"Vzz_1e21_V_per_m2": 8.28, "asymmetry": 0.65, "isotope": "17O", "quadrupole_coupling_size_MHz": 5.12, "highest_NQR_line_MHz": 1.44}, "O5": {"Vzz_1e21_V_per_m2": 8.08, "asymmetry": 0.46, "isotope": "17O", "quadrupole_coupling_size_MHz": 5.0, "highest_NQR_line_MHz": 1.44}, "O6": {"Vzz_1e21_V_per_m2": -6.43, "asymmetry": 0.54, "isotope": "17O", "quadrupole_coupling_size_MHz": 3.98, "highest_NQR_line_MHz": 1.14}, "O7": {"Vzz_1e21_V_per_m2": 8.57, "asymmetry": 0.19, "isotope": "17O", "quadrupole_coupling_size_MHz": 5.31, "highest_NQR_line_MHz": 1.58}, "O8": {"Vzz_1e21_V_per_m2": 8.35, "asymmetry": 0.45, "isotope": "17O", "quadrupole_coupling_size_MHz": 5.17, "highest_NQR_line_MHz": 1.5}, "O9": {"Vzz_1e21_V_per_m2": -2.97, "asymmetry": 0.63, "isotope": "17O", "quadrupole_coupling_size_MHz": 1.84, "highest_NQR_line_MHz": 0.517}, "O10": {"Vzz_1e21_V_per_m2": 9.47, "asymmetry": 0.26, "isotope": "17O", "quadrupole_coupling_size_MHz": 5.86, "highest_NQR_line_MHz": 1.74}}}, "ground_state": {"method": "r²SCAN", "program": "dft", "energy_above_hull_meV_per_atom": 0, "magnetic_order": "none"}, "notes_on_the_results": {"notes": ["By Löwdin's projections, Bi1's p orbital along the axis of Vzz holds 0.62 electrons, and the two across it 0.47 each on average; Bi2's p orbital along the axis of Vzz holds 0.60 electrons, and the two across it 0.48 each on average; Bi3's p orbital along the axis of Vzz holds 0.52 electrons, and the two across it 0.46 each on average. These counts move charge from anions to cations, so they compare only between sites with like neighbours, and to about 0.03 electron. In our tests an imbalance of under 0.2 electron followed the gradient poorly.", "Where the asymmetry is near 1, Vzz's sign and axis say little.", "The remaining notes are on the crystal's structure and ground state.", "Without spin–orbit coupling, a wide gap in r²SCAN of an oxide of Bi is typically within about 10% of the measured edge of absorption."]}, "run_times": {"this_property": ["r²SCAN single point with electric field gradients (31 atoms, 100 k-points, 800 eV cutoff): 50 s on 16 vCPUs (AMD EPYC).", "r²SCAN single point (31 atoms, 100 k-points): 28 s on 16 vCPUs (AMD EPYC).", "Together these used 21 vCPU-minutes."]}}